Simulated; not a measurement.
{"formula": "K3NdTm2S6", "space_group": "C2/m", "property": "relaxed structure and formation energy", "method": {"name": "r²SCAN+rVV10", "program": "our DFT code"}, "notes": ["A learned potential took the relaxation's first steps, and DFT finished it. No distortion of lower symmetry was looked for, except any that an order of spins or orbitals brings, so the crystal may be unstable against one.", "The hull is built from a list of measured and predicted phases of these elements, in the same method. Most of those were relaxed by a learned potential and then loosely by DFT, which in a few left the potential's cell as it was.", "A label such as K1 counts that element's sites, in the structure's order.", "The formation energy is relative to bcc K, double hcp Nd, hcp Tm (taken without spin, though weak 5d moments would lower that metal by about 25 meV per atom in r²SCAN with 4f frozen) and orthorhombic S₈.", "Our list of phases has no other structure of this formula, so none was compared.", "Nd and Tm are calculated as trivalent, with their 4f electrons held in the core, so those moments and levels are left out. Their PAW files are pslibrary's, regenerated with an added f projector that was set by agreement with VASP.", "Holding 4f in the core leaves false steps in formation energy from one lanthanide to the next. The energy above the hull mostly cancels these steps. A frozen 4f shell overstates the lanthanides' contraction. In our r²SCAN tests against measured cells, insulators' volumes were typically 2% too large with Pr or Nd and 1 to 2% too small with Dy to Tm, against 0.5% too large with Y, La or Lu. Tm's empty 4f level may really lie below the conduction band, and narrow the gap.", "The gap in r²SCAN+rVV10 is usually too narrow, unless a real 4f level lies inside it."], "values": {"formation_energy_eV_per_atom": -2.183, "energy_above_hull_meV_per_atom": 7, "band_gap_eV": 2.62, "gap_is_direct": false, "least_direct_gap_eV": 3.0, "density_g_per_cm3": 4.29, "volume_Å3_per_atom": 25.57, "magnetic_order_without_4f_moments": "none", "dimensions_of_bonding": 3, "is_polar": false, "nearest_neighbours_Å": {"Tm–S": 2.72, "Nd–S": 2.83, "K–S": 3.11}, "neighbours": {"K1": "6 S (2 at 3.11 and 4 at 3.20 Å) [KS₆ octahedron, angles 78 to 102°]", "K2": "6 S (2 at 3.12, 2 at 3.19 and 2 at 3.20 Å) [KS₆ octahedron, angles 78 to 103°]", "Nd": "6 S at 2.83 Å [NdS₆ octahedron, angles 85 to 95°]", "Tm": "6 S (2 at 2.72 and 4 at 2.73 Å) [TmS₆ octahedron, angles 84 to 93°]", "S1": "2 Tm at 2.73 Å, 1 Nd at 2.83 Å and 3 K (1 at 3.11 and 2 at 3.19 Å)", "S2": "2 Tm at 2.72 and 2.73 Å, 1 Nd at 2.83 Å and 3 K (1 at 3.12 and 2 at 3.20 Å)"}, "shortest_distances_of_other_pairs_Å": {"K–K": 3.98}, "lowest_mixture_of_other_formulas": [{"formula": "KTmS2", "space_group": "R-3m", "share_of_atoms": 0.667, "formation_energy_eV_per_atom": -2.209}, {"formula": "KNdS2", "space_group": "R-3m", "share_of_atoms": 0.333, "formation_energy_eV_per_atom": -2.15, "structure_is_from": "the Materials Project"}], "energy_above_that_mixture_meV_per_atom": 7}, "structure": {"cell": {"a": 6.98, "b": 12.093, "c": 7.635, "beta": 107.78}, "sites": [["K", "2a", 0, 0, 0], ["K", "4g", 0, 0.3354, 0], ["Nd", "2d", 0, 0.5, 0.5], ["Tm", "4h", 0, 0.1669, 0.5], ["S", "4i", 0.2224, 0, 0.704], ["S", "8j", 0.2411, 0.3272, 0.7045]], "relaxed_in": "r²SCAN+rVV10", "before_relaxation": {"source": "a calculated one from the Alexandria database", "space_group": "C2/m", "cell": {"a": 7.042, "b": 12.198, "c": 7.74, "beta": 107.67}, "sites": [["K", "2a", 0, 0, 0], ["K", "4g", 0, 0.3347, 0], ["Nd", "2d", 0, 0.5, 0.5], ["Tm", "4h", 0, 0.1668, 0.5], ["S", "4i", 0.2224, 0, 0.7017], ["S", "8j", 0.2398, 0.3276, 0.7018]]}}, "notes_on_the_results": {"notes": ["Through its 6 S, Nd shares edges with 6 Tm. Through its 6 S, Tm shares edges with 3 Nd and 3 Tm. That count leaves out K.", "No moments survive from a start with parallel spins.", "The band gap is indirect, from Γ to the zone-boundary point k = (0, 1, 0). The least direct gap lies at the zone-boundary point k = (0.5, 0.5, −0.5). Here k is in the reciprocal axes of the conventional cell."], "on_the_method": {"known_error": "On compounds with a large volume per atom in our tests, it missed measured formation enthalpies by 0.06 eV per atom and volumes by 1.7% on average. Its competing phases and elements may have used any of our builds. Put on one zero, their energies agreed within 0.13 meV per atom in nine of ten, but about one magnetic run in fifty ended in another state."}}, "run_times": {"relaxation_and_ground_state": ["The learned potential PET-OMat, first guess at the structure, which DFT may not use (12 atoms): 6 s on 4 vCPUs (Intel Xeon).", "Our DFT code, r²SCAN+rVV10 single point (12 atoms, 32 k-points, spin-polarised): 10 s on 4 vCPUs (AMD EPYC).", "Our DFT code, r²SCAN+rVV10 single point (12 atoms, 135 k-points): 9 s on 16 vCPUs (Intel Xeon).", "Our DFT code, r²SCAN+rVV10 relaxation (12 atoms, 32 k-points, 5 steps): 10 s on 16 vCPUs (Intel Xeon).", "Our DFT code, r²SCAN+rVV10 single point with band energies (12 atoms, 40 k-points, bands at 77 k-points): 8 s on 16 vCPUs (Intel Xeon).", "Our DFT code, r²SCAN+rVV10 single point with band energies, 2 runs (12 atoms, 40 k-points): 6 s (bands at 18 k-points) and 6 s (bands at 10 k-points) on 4 vCPUs (AMD EPYC).", "Together these used 9.1 vCPU-minutes."]}}